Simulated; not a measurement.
{"formula": "Sb2Te2Se", "space_group": "R-3m", "property": "sound speeds, the Debye temperature, and rough estimates of the thermal conductivity", "method": {"name": "Christoffel's equation for sound, starting from the crystal as relaxed in vdW-DF2", "program": "VASP 6.6.1", "run_in": "vdW-DF2", "by_quantity": ["Debye temperature, longitudinal speed of sound, transverse speed of sound: vdW-DF2, from the elastic constants"], "in_general": "The elastic constants, from strained cells in the ground state's own method, give the speeds and the Debye temperature. Cahill's model gives the conductivity of a glass, and Slack's formula a rough one for the crystal, with no scattering calculated and the anharmonicity guessed from Poisson's ratio. In our test on 51 measured crystals, with r²SCAN's elastic constants, Slack's was typically off by a factor of 2.6, either way. The ground state's own program gives the stresses. Our own scripts fit the elastic constants to them, and apply the published formulas."}, "values": {"longitudinal_sound_speed_of_a_polycrystal_in_km/s": 2.7, "shear_sound_speed_of_a_polycrystal_in_km/s": 1.56, "Debye_mean_of_the_sound_speeds_in_km/s": 1.63, "highest_sound_speed_in_any_direction_in_km/s": 3.4, "lowest_sound_speed_in_any_direction_in_km/s": 1.18, "acoustic_impedance_of_a_polycrystal_in_MRayl": 14.4, "Debye_temperature_from_the_elastic_constants_in_K": 147, "least_lattice_thermal_conductivity_at_300_K_by_Cahill's_model_in_W/(m_K)": 0.29, "lattice_thermal_conductivity_at_300_K_by_Slack's_formula_in_W/(m_K)": 1.9}, "structure": {"cell": {"a": 4.414, "c": 32.07}, "sites": [["Sb", "6c", 0, 0, 0.3923], ["Te", "6c", 0, 0, 0.2193], ["Se", "3a", 0, 0, 0]], "relaxed_in": "vdW-DF2", "starting_structure": "a measured one from the Crystallography Open Database"}, "notes_on_the_results": {"notes": ["Sound, from the elastic constants by VASP's vdW-DF2: in a polycrystal 2.70 km/s lengthwise and 1.56 in shear, from a bulk modulus of 21.7 GPa, a shear modulus of 12.9 GPa and a density of 5.32 g/cm³. Its acoustic impedance is 14.4 MRayl.", "The three waves' speeds in km/s are 3.36, 2.13 and 1.18 along a; 2.03, 1.28 and 1.28 along c. Over all directions they range from 1.18 to 3.40.", "Debye temperature: 147 K, from a mean speed of 1.63 km/s, which is over the single crystal's directions and weights the slowest waves most.", "Cahill's model gives 0.29 W/(m K) at 300 K for the conductivity that its lattice would have as a glass, which is roughly the least that it could have.", "Slack's formula gives 1.9 W/(m K) at 300 K, for 5 atoms in the primitive cell and a Grüneisen parameter of 1.51, which is only guessed from Poisson's ratio, 0.25. No scattering of phonons was calculated."]}, "run_times": {"this_calculation": ["The learned potential PET-OMat, finite-difference Hessian to precondition DFT's relaxation, 5 runs (5 atoms): 8 to 10 s each on 4 vCPUs (AMD EPYC), summing to 48 s.", "VASP, vdW-DF2 relaxation in a fixed cell for the elastic constants, 5 runs (5 atoms, 15×15×15 k-mesh): from 11 min (3 steps) to 69 min (5 steps) on 16 vCPUs, summing to 4.1 h.", "VASP, vdW-DF2 single point for the elastic constants (5 atoms, 15×15×15 k-mesh): 4.3 min on 16 vCPUs (AMD EPYC).", "Together these used 66 vCPU-hours."]}}